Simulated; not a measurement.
{"formula": "BaZrSeS2", "space_group": "P4/mmm", "property": "electric field gradients and quadrupole couplings", "method": {"name": "r²SCAN+rVV10", "program": "dft", "known_error": "In our tests on 74 crystals, 83 quadrupole couplings of various elements lay typically 10% from the measured ones, and within 25% four times in five, though small ones can be far off."}, "notes": ["The gradients are for atoms at rest. Vzz is the tensor's principal value of largest size. A coupling is the size of eQVzz/h, for the isotope's tabulated quadrupole moment Q (Stone, IAEA, INDC(NDS)-0833, 2021)."], "caution": "The crystal's structure or ground state is in some doubt; see the notes after the results.", "structure": {"cell": {"a": 5.002, "c": 5.273}, "sites": [["Ba", "1a", 0, 0, 0], ["Zr", "1d", 0.5, 0.5, 0.5], ["Se", "1c", 0.5, 0.5, 0], ["S", "2e", 0, 0.5, 0.5]], "relaxed_in": "r²SCAN+rVV10", "starting_structure": "a calculated one from the Alexandria database"}, "values": {"sites": {"Ba": {"Vzz_1e21_V_per_m2": 1.24, "asymmetry": 0.0, "isotope": "137Ba", "quadrupole_coupling_size_MHz": 7.08, "highest_NQR_line_MHz": 3.54}, "Zr": {"Vzz_1e21_V_per_m2": 5.19, "asymmetry": 0.0, "isotope": "91Zr", "quadrupole_coupling_size_MHz": 22.1, "highest_NQR_line_MHz": 6.62}, "Se": {"Vzz_1e21_V_per_m2": 3.24, "asymmetry": 0.0}, "S": {"Vzz_1e21_V_per_m2": -0.95, "asymmetry": 0.77, "Vzz_axis": "at right angles to c", "isotope": "33S", "quadrupole_coupling_size_MHz": 1.59, "highest_NQR_line_MHz": 0.869}}}, "ground_state": {"method": "r²SCAN+rVV10", "program": "dft", "energy_above_hull_meV_per_atom": 59, "magnetic_order": "none"}, "notes_on_the_results": {"notes": ["By Löwdin's projections, S's p orbital along the axis of Vzz holds 1.63 electrons, and the two across it 1.58 each on average. These counts move charge from anions to cations, so they compare only between sites with like neighbours, and to about 0.03 electron. In our tests an imbalance of under 0.2 electron followed the gradient poorly.", "The remaining notes are on the crystal's structure and ground state.", "At its size, the gap in r²SCAN+rVV10 is typically 20 to 40% too narrow, by our tests, and can be under half the real one."]}, "run_times": {"this_property": ["r²SCAN+rVV10 single point with electric field gradients (5 atoms, 288 k-points): 8 s on 4 vCPUs (AMD EPYC).", "r²SCAN+rVV10 single point (5 atoms, 288 k-points): 9 s on 4 vCPUs (AMD EPYC).", "Together these used 68 vCPU-seconds."]}}